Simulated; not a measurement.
{"formula": "BaCu2TiS4", "space_group": "I222", "property": "refractive index and optical absorption", "method": {"name": "r²SCAN by independent particles, moved to HSE06's gap, without excitons, local fields, phonons or spin–orbit coupling", "program": "dft", "known_error": "In our tests on 54 crystals with direct gaps over 1.2 eV, it missed the refractive index measured below the gap by 3% on average, while Abbe numbers were about a quarter too high, and absorption near the edge was often only half the measured."}, "notes": ["The onsets share the error of HSE06's gap. In our tests on nine compounds of Cu with an early transition metal, HSE06 was usually too wide, by 0.3 eV on average, and in two such oxides of Ag it was within 0.25.", "Coordinates of k are in the reciprocal axes of the conventional cell.", "The remaining notes are on the crystal's structure and ground state.", "r²SCAN puts Cu's and Ag's filled d levels too high, so such a compound's gap is typically 0.6 to 1.1 eV too narrow, and can close."], "caution": "Some of these results are doubtful; see the notes after them.", "values": {"refractive_index_at_long_wavelengths": 2.55, "electronic_permittivity": 6.5, "refractive_index_at_589_nm": 2.87, "refractive_index_at_589_nm_by_polarisation": {"along a": 2.87, "along b": 2.9, "along c": 2.87}, "birefringence_at_long_wavelengths": 0.089, "birefringence_at_589_nm": 0.031, "abbe_number": null, "onset_of_direct_absorption_at_1_per_μm_eV": 1.73, "onset_above_band_gap_eV": 0.02, "onset_of_direct_absorption_at_10_per_μm_eV": 2.49, "direct_absorption_at_589_nm_per_μm": 4.4, "efficiency_of_an_ideal_solar_cell_0.5_μm_thick_by_direct_absorption_percent": 27.3}, "structure": {"cell": {"a": 6.009, "b": 7.464, "c": 8.24}, "sites": [["Ba", "2a", 0, 0, 0], ["Cu", "4j", 0, 0.5, 0.1506], ["Ti", "2c", 0, 0, 0.5], ["S", "8k", 0.2117, 0.1751, 0.667]], "relaxed_in": "r²SCAN", "starting_structure": "a calculated one from the Alexandria database"}, "ground_state": {"method": "r²SCAN", "program": "dft", "energy_above_hull_meV_per_atom": 90, "magnetic_order": "none"}, "notes_on_the_results": {"notes": ["Every transition is moved up by 0.83 eV, which makes the least direct gap 1.70 eV, as in HSE06. That is also its band gap.", "The transition across r²SCAN's least direct gap, at the zone-boundary point k = (0, 0, 1), is weak: its Kane energy 2|p|²/m is 0.51 eV, as a mean over polarisations (0.00 along a, 0.00 along b and 1.5 along c). The first transition at that point whose mean Kane energy is 1 eV or more lies 2.38 eV higher.", "Some polarisation reaches 1 per μm at 1.70 eV, and at 2.41 eV all of them do, a spread of 0.71 eV. By axis, it is first reached at 2.41 eV along a, 1.96 eV along b and 1.70 eV along c.", "Up to 9 eV, the mean ε₂, smoothed by 0.1 eV, has 5 peaks, of which the lowest in energy and the most prominent are 2.6 at 2.7 eV, 7.5 at 3.6 eV, 7.4 at 4.5 eV and 7.1 at 5.7 eV.", "Light of 589 nm lies above the direct gap, so the index there is the real part of a complex one, which we haven't tested and which can change fast with the wavelength. The mean index rises by 0.0705 from 656 to 486 nm, for an Abbe number of 26.6, which doesn't count, since the crystal absorbs at or near those wavelengths.", "Sunlight (AM1.5G) offers 22.4 mA/cm² above the band gap of 1.70 eV, of which a film 500 nm thick on a mirror, with no reflection at its front, absorbs 21.2. With only the radiative loss of a perfect absorber with that gap, a film's efficiency would be 27.3%.", "The remaining notes are on the crystal's structure and ground state.", "The crystal lies 90 meV per atom above another structure of this formula, one from our own calculations in space group Ama2."]}, "run_times": {"this_property": ["HSE06 single point with band energies (8 atoms, 5×5×5 k-mesh, bands at 6 k-points): 35 s on 16 vCPUs (AMD EPYC).", "r²SCAN single point with independent-particle optics (8 atoms, 192 k-points, 48-point k-mesh for the optics, 87 bands, k·p interpolation between the k-points): 41 s on 4 vCPUs (AMD EPYC).", "r²SCAN single point with independent-particle optics (8 atoms, 192 k-points, 1 k-point for the optics, 23 empty bands): 28 s on 4 vCPUs (AMD EPYC).", "Together these used 14 vCPU-minutes."]}}